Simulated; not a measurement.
{"formula": "Ca2NiAl3", "space_group": "P6_3/mmc", "property": "surface energy and work function", "of": {"face": "(1 0 -1 1)", "termination": "half a plane of Ni, with Al at 0.29 Å beneath it as cut"}, "method": {"name": "r²SCAN on a slab", "program": "dft", "known_error": "In our r²SCAN tests, work functions were 0.2 eV too low on average and up to 0.7 (37 faces of 16 crystals), and five elements' mean surface energies within 21% of measurement; compounds' are untested."}, "notes": ["The slab has no spin, so any moment that Ni would take up at the face is left out.", "The surface stress is rough: in our test on one face of a metal, it went from 0.8 to 1.9 N/m with the mesh and the thickness.", "The cut leaves half of one plane on each side, and a face that ends in a whole plane can have very different values.", "The slab is bare and stoichiometric. A learned potential (PET-OMat) chose its cut and starting positions, from which r²SCAN relaxed it. A reconstruction may have been missed, and no other thickness was tried."], "structure": {"cell": {"a": 5.591, "c": 8.58}, "sites": [["Ca", "4f", "1/3", "2/3", 0.0567], ["Ni", "2a", 0, 0, 0], ["Al", "6h", 0.841, 0.682, 0.25]], "relaxed_in": "r²SCAN", "starting_structure": "a calculated one from the Alexandria database", "slab": {"atoms": 72, "thickness_A": 12.7, "surface_cell": {"a": 10.24, "b": 11.18, "gamma": 105.8}}}, "values": {"surface_energy_J_per_m2": 1.12, "work_function_eV": 3.02, "tensile_surface_stress_averaged_over_directions_N_per_m": 1.2, "outer_atoms_move_out_from_slab_middle_A": {"Ni": -0.61}}, "ground_state": {"method": "r²SCAN", "program": "dft", "energy_above_hull_meV_per_atom": 36, "magnetic_order": "none"}, "notes_on_the_results": {"notes": ["The cut breaks 21.8 Ca–Al (3.25 Å), 9.1 Ca–Ca (3.32 to 3.37 Å), 9.1 Ca–Ni (3.26 Å), 9.1 Ni–Al (2.64 Å) and 7.3 Al–Al (2.67 Å) bonds per nm², for the two new faces together.", "Another cut of this face gives 1.11 J/m², as the mean of its two sides."]}, "run_times": {"this_property": ["The learned potential PET-OMat, first guess at the structure, which DFT may not use (12 atoms): 8 s on 4 vCPUs (Intel Xeon).", "The learned potential PET-OMat, screening and relaxations of candidate slabs, 3 runs (at most 112 atoms): from 48 s (1 face) to 4.1 min (12 faces) on 16 vCPUs (AMD EPYC), summing to 6.4 min.", "r²SCAN relaxation in a fixed cell, 6 runs (cell with vacuum): from 20 s (24 atoms, 49 k-points, 4 steps) to 4.4 min (72 atoms, 16 k-points, 8 steps) on 16 vCPUs, summing to 8.6 min.", "r²SCAN single point, 10 runs: from 15 s (12 atoms, 980 k-points) to 2.9 min (36 atoms, 60 k-points, cell with vacuum) on 16 vCPUs, summing to 10 min.", "r²SCAN single point (12 atoms, 800 k-points): 31 s on 4 vCPUs (Intel Xeon).", "Together these used 6.8 vCPU-hours.", "These runs were for 6 cuts of its faces together."]}}